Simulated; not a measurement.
{"material": "P6/mmm TaB₂(10-12) on P-62m Pt₂Ge(10-11)", "family": "joints between two conductors", "design": {"substrate": "Pt2Ge", "film": "TaB2", "fit": 1}, "method": "One abrupt interface between two stoichiometric slabs in vacuum, at 0 K, with the film strained to the substrate. Indices are on the axes of each space group's standard setting. Each crystal was relaxed beforehand in r²SCAN+rVV10 in VASP. The learned potential PET-MAD ranked its faces and endings, and with D3 chose the arrangement, and but for magnetic metals and some other magnets set the film's thinning and inner displacements and each slab's far face, which DFT holds as they are. r²SCAN+rVV10 in our DFT code (PAW, 480 eV, dipole correction) relaxed up to 6 Å on each side of the interface, and the same atoms of each slab alone, for up to three pairs of endings. The values are those of the pair with the highest work of separation less the cost of its two cuts, which is the potential's less what the bare slabs gain in DFT.", "check_against_measurements": {"summary": "The works were compared with published values for 30 pairs. The 6 pairs of solid elements, whose values rest on estimated surface energies, were 0.27 J/m² off (root mean square), but the 24 of a metal on a carbide, nitride or boride, mostly measured as liquid drops and then raised by 28% (the median by which the solid metals' calculated surface energies exceed their liquids' measured surface tensions), were 1.3 J/m² too high on average, and their differences hardly beat predicting none (1.15 against 1.26 J/m²). The work functions of 41 faces, nearly all of elements, were 0.31 eV off, and 0.11 eV too low on average. Works between other compounds, and the distance, are unchecked. About a fifth of the library was added after this comparison: most of its magnets, ordered alloys and semimetals, every crystal of over 24 atoms, and those with Pr, Nd or a noble gas.", "properties": {"work of separation": {"bar": "missed, with an error in a change of 1.18 J/m², against a bar of 0.45 and 1.44 for predicting no change", "least_change_taken_as_resolved": "1.45 J/m²"}, "contact potential": {"bar": "missed, with an error in a change of 0.41 eV, against a bar of 0.30 and 0.82 for predicting no change", "least_change_taken_as_resolved": "0.45 eV"}}}, "warnings": ["Nothing tests how far the two crystals would react in time, or whether this interface could be grown. Other faces, endings or oxygen contents can give very different values."], "caution": "Some of these results are doubtful; see the notes after them.", "substrate": {"formula": "Pt2Ge", "space_group": "P-62m", "lattice_lengths_A": [6.712, 6.712, 3.548], "face": "(10-11)", "cells_in_the_ending": 1, "outer_planes_before_relaxing": "Pt, Pt at 0.4 Å, PtGe at 0.9 Å, PtGe at 1.5 Å", "on_the_relaxed_bare_face": "each element's outermost atom lies at a depth of 0.0 Å for Pt and 0.0 Å for Ge", "bare_work_function_eV": 5.13}, "film": {"formula": "TaB2", "space_group": "P6/mmm", "lattice_lengths_A": [3.082, 3.082, 3.31], "face": "(10-12)", "cells_in_the_ending": 1, "outer_planes_before_relaxing": "Ta, B at 0.5 Å, B at 0.9 Å, Ta at 1.4 Å", "on_the_relaxed_bare_face": "each element's outermost atom lies at a depth of 0.0 Å for Ta and 0.3 Å for B", "note": "The lattice lengths are the unstrained crystal's, and the bare levels the strained film's.", "bare_work_function_eV": 4.06}, "fit": "5 cells of TaB₂(10-12) on 2 of Pt₂Ge(10-11), with [4-2-2-3] along [1-210], in 91.4 Å² and 192 atoms; the film is strained by −1.4% and −4.3% in the plane and +1.3% along its normal", "values": {"work_of_separation_J_per_m2": 4.17, "shortest_distance_across_A": 2.05, "contact_potential_eV": -1.07}, "standard_errors": {}, "definitions": {"work_of_separation_J_per_m2": "The energy to part the interface into two relaxed slabs, with the film still strained.", "shortest_distance_across_A": "The shortest distance between an atom of the substrate and one of the film.", "contact_potential_eV": "The film's work function less the substrate's, on the bare faces that join."}, "search": ["the learned potential PET-MAD, with D3's dispersion, relaxed 128 placings of 4 pairs of endings, and has a work of separation of 4.22 J/m² for this one", "Pt₂Ge ends, before relaxing and in one cell of its face, in Pt, Pt at 0.4 Å, PtGe at 0.9 Å, PtGe at 1.5 Å", "TaB₂ ends, before relaxing and in one cell of its face, in Ta, B at 0.5 Å, B at 0.9 Å, Ta at 1.4 Å"], "other_endings": ["in the same DFT with Pt₂Ge ending in Pt, PtGe at 0.6 Å, PtGe at 1.1 Å, PtGe at 1.7 Å, which ranks 0.27 J/m² behind: contact potential −0.95 eV and work of separation 3.92 J/m², with a bare work function of 5.01 eV for Pt₂Ge and B–Pt nearest across (its joined cell's furthest atom, of Pt, moved 1.35 Å; less sure, for a rearranged joined cell and a slab that may have changed form)", "in the same DFT with TaB₂ ending in B, B at 0.5 Å, Ta at 0.9 Å, B at 1.4 Å, which ranks 1.23 J/m² behind: contact potential −0.07 eV and work of separation 2.93 J/m², with a bare work function of 5.06 eV for TaB₂ and B–Pt nearest across (its joined cell's furthest atom, of Pt, moved 1.60 Å; less sure, for a rearranged joined cell and a slab that may have changed form)"], "bonding": "shortest distance across 2.05 Å (B–Pt, the film's atom first); contacts within 1.17 times their covalent radii and 0.7 Å of both atoms' shortest: B–Pt 7.7 per nm² at 2.05–2.48 Å, Ta–Pt 14.2 per nm² at 2.62–3.03 Å, Ta–Ge 5.5 per nm² at 2.73–3.22 Å", "structure": {"cell_A": [[6.712, 0.0, 0.0], [0.0, 13.619, 0.0], [0.0, 0.0, 38.4]], "symbols": "Pt Pt Ge Pt Ge Ge Pt Pt Pt Pt Pt Ge Pt Ge Ge Pt Pt Pt Pt Pt Ge Pt Ge Ge Pt Pt Pt Pt Pt Ge Pt Ge Ge Pt Pt Pt Pt Pt Ge Pt Ge Ge Pt Pt Pt Pt Pt Ge Pt Ge Ge Pt Pt Pt Pt Pt Ge Pt Ge Ge Pt Pt Pt Pt Pt Ge Pt Ge Ge Pt Pt Pt B B Ta B B Ta B B Ta B B Ta B B Ta B B Ta B B Ta B B Ta B B Ta B B Ta B B Ta B B Ta B B Ta B B Ta B B Ta B B Ta B B Ta B B Ta B B Ta B B Ta B B Ta B B Ta B B Ta B B Ta B B Ta B B Ta B B Ta B B Ta B B Ta B B Ta B B Ta B B Ta B B Ta B B Ta B B Ta B B Ta B B Ta B B Ta B B Ta B B Ta", "substrate_atoms": 72, "positions_from_the_learned_potential_A": [[0.89, 5.56, 7.61], [2.43, 3.25, 8.06], [6.63, 3.29, 7.96], [0.75, 1.01, 8.64], [3.22, 0.86, 8.27], [3.25, 5.56, 8.08], [5.39, 5.2, 9.12], [4.76, 2.47, 9.44], [1.9, 6.55, 9.98], [0.98, 3.73, 10.36], [2.51, 1.17, 10.86], [0.0, 1.34, 11.16], [4.15, 5.72, 11.55], [6.68, 5.65, 11.48], [3.3, 3.4, 11.37], [5.61, 3.26, 12.21], [4.63, 0.62, 12.66], [1.89, 4.62, 13.02], [1.27, 1.82, 13.39], [5.93, 6.1, 14.06], [3.45, 6.31, 13.98], [4.28, 3.88, 14.83], [0.04, 3.7, 14.55], [3.35, 1.57, 14.64], [5.7, 1.31, 15.14], [1.59, 5.43, 15.66], [1.65, 2.6, 16.19], [4.39, 6.51, 16.45], [5.77, 4.13, 17.77], [3.33, 4.35, 17.18], [3.87, 1.97, 17.95], [6.21, 1.66, 17.45], [0.03, 6.35, 17.27], [2.23, 6.39, 18.52], [1.71, 3.78, 18.98], [1.38, 1.11, 18.74], [4.24, 12.37, 7.61], [5.78, 10.05, 8.06], [3.27, 10.1, 7.96], [4.1, 7.82, 8.64], [6.58, 7.67, 8.27], [6.6, 12.36, 8.08], [2.03, 12.01, 9.12], [1.41, 9.28, 9.44], [5.25, 13.36, 9.98], [4.34, 10.54, 10.36], [5.87, 7.98, 10.86], [3.36, 8.15, 11.16], [0.79, 12.53, 11.55], [3.33, 12.46, 11.48], [6.66, 10.21, 11.37], [2.26, 10.07, 12.21], [1.27, 7.43, 12.66], [5.25, 11.43, 13.02], [4.63, 8.63, 13.39], [2.56, 12.92, 14.03], [0.08, 13.07, 14.0], [0.89, 10.72, 14.78], [3.38, 10.54, 14.54], [0.06, 8.39, 14.55], [2.41, 8.21, 15.22], [4.74, 12.29, 15.79], [5.09, 9.4, 16.09], [1.04, 13.25, 16.45], [2.43, 10.88, 17.38], [6.62, 11.1, 17.16], [0.76, 8.73, 17.56], [3.28, 8.54, 17.68], [3.33, 13.13, 17.66], [6.19, 12.76, 18.97], [4.89, 10.3, 18.91], [5.32, 7.64, 18.91], [0.15, 2.08, 30.79], [0.13, 3.79, 30.54], [2.1, 2.79, 29.91], [4.19, 1.74, 29.68], [4.23, 3.42, 29.2], [6.23, 2.4, 28.55], [1.6, 1.35, 28.11], [1.6, 3.05, 27.64], [3.64, 2.01, 27.19], [0.31, 3.7, 26.69], [0.33, 5.39, 26.23], [1.04, 1.63, 25.77], [3.09, 0.59, 25.29], [3.12, 2.28, 24.83], [6.5, 3.97, 24.32], [1.84, 2.93, 23.89], [1.86, 4.63, 23.4], [2.57, 0.85, 22.96], [5.94, 2.56, 22.46], [4.62, 1.53, 22.01], [1.29, 3.2, 21.64], [3.32, 2.2, 21.07], [3.29, 3.82, 20.49], [5.4, 2.83, 20.15], [5.51, 12.97, 30.79], [5.49, 1.06, 30.54], [0.76, 0.07, 29.91], [2.84, 12.63, 29.68], [2.89, 0.69, 29.2], [4.89, 13.29, 28.55], [0.25, 12.24, 28.11], [0.26, 0.32, 27.64], [2.3, 12.91, 27.19], [5.67, 0.98, 26.69], [5.7, 2.67, 26.23], [6.41, 12.53, 25.77], [1.74, 11.49, 25.28], [1.78, 13.17, 24.83], [5.17, 1.24, 24.34], [0.5, 0.2, 23.88], [0.52, 1.9, 23.43], [1.22, 11.75, 22.93], [4.59, 13.45, 22.46], [3.27, 12.42, 21.98], [6.66, 0.5, 21.58], [1.96, 13.08, 21.02], [2.02, 1.16, 20.7], [4.01, 0.17, 20.21], [4.17, 10.25, 30.79], [4.15, 11.96, 30.54], [6.13, 10.97, 29.91], [1.5, 9.91, 29.68], [1.54, 11.59, 29.2], [3.55, 10.57, 28.55], [5.62, 9.52, 28.11], [5.63, 11.22, 27.64], [0.96, 10.18, 27.19], [4.33, 11.88, 26.69], [4.36, 13.57, 26.23], [5.07, 9.8, 25.77], [0.4, 8.77, 25.28], [0.43, 10.45, 24.81], [3.82, 12.13, 24.33], [5.87, 11.1, 23.86], [5.89, 12.79, 23.41], [6.59, 9.04, 22.9], [3.25, 10.73, 22.42], [1.92, 9.72, 21.94], [5.32, 11.4, 21.55], [0.63, 10.39, 20.94], [0.66, 12.07, 20.56], [2.68, 11.07, 20.11], [2.83, 7.52, 30.79], [2.81, 9.23, 30.54], [4.78, 8.24, 29.91], [0.16, 7.19, 29.68], [0.2, 8.87, 29.2], [2.21, 7.84, 28.55], [4.28, 6.79, 28.11], [4.29, 8.49, 27.64], [6.33, 7.46, 27.19], [2.99, 9.15, 26.69], [3.02, 10.84, 26.23], [3.72, 7.08, 25.77], [5.77, 6.05, 25.28], [5.8, 7.73, 24.8], [2.48, 9.41, 24.32], [4.52, 8.38, 23.85], [4.54, 10.07, 23.39], [5.24, 6.31, 22.89], [1.91, 8.01, 22.43], [0.58, 6.98, 21.95], [3.96, 8.66, 21.55], [5.97, 7.64, 21.02], [6.01, 9.37, 20.52], [1.3, 8.31, 20.18], [1.49, 4.8, 30.79], [1.47, 6.51, 30.54], [3.44, 5.52, 29.91], [5.53, 4.46, 29.68], [5.57, 6.14, 29.2], [0.86, 5.12, 28.55], [2.94, 4.07, 28.11], [2.94, 5.77, 27.64], [4.98, 4.74, 27.19], [1.65, 6.43, 26.69], [1.67, 8.12, 26.23], [2.38, 4.36, 25.77], [4.43, 3.32, 25.29], [4.46, 5.01, 24.82], [1.13, 6.69, 24.32], [3.18, 5.66, 23.86], [3.2, 7.35, 23.39], [3.9, 3.6, 22.93], [0.55, 5.28, 22.42], [5.93, 4.25, 21.95], [2.62, 5.93, 21.53], [4.59, 4.87, 20.89], [4.62, 6.55, 20.57], [0.0, 5.53, 20.14]], "relaxed_positions_A": [[0.89, 5.56, 7.61], [2.43, 3.25, 8.06], [6.63, 3.29, 7.96], [0.75, 1.01, 8.64], [3.22, 0.86, 8.27], [3.25, 5.56, 8.08], [5.39, 5.2, 9.12], [4.76, 2.47, 9.44], [1.9, 6.55, 9.98], [0.98, 3.73, 10.36], [2.51, 1.17, 10.86], [0.0, 1.34, 11.16], [4.15, 5.72, 11.55], [6.68, 5.65, 11.48], [3.3, 3.4, 11.37], [5.61, 3.26, 12.21], [4.63, 0.62, 12.66], [1.89, 4.62, 13.02], [1.27, 1.82, 13.39], [5.9, 6.08, 14.06], [3.43, 6.32, 13.98], [4.29, 3.83, 14.83], [0.05, 3.7, 14.57], [3.34, 1.51, 14.61], [5.68, 1.3, 15.17], [1.56, 5.45, 15.67], [1.77, 2.63, 16.18], [4.37, 6.51, 16.47], [5.76, 4.16, 17.72], [3.34, 4.36, 17.2], [4.01, 1.87, 17.86], [6.37, 1.75, 17.42], [0.01, 6.39, 17.28], [2.2, 6.4, 18.55], [1.69, 3.78, 18.96], [1.47, 1.07, 18.75], [4.24, 12.37, 7.61], [5.78, 10.05, 8.06], [3.27, 10.1, 7.96], [4.1, 7.82, 8.64], [6.58, 7.67, 8.27], [6.6, 12.36, 8.08], [2.03, 12.01, 9.12], [1.41, 9.28, 9.44], [5.25, 13.36, 9.98], [4.34, 10.54, 10.36], [5.87, 7.98, 10.86], [3.36, 8.15, 11.16], [0.79, 12.53, 11.55], [3.33, 12.46, 11.48], [6.66, 10.21, 11.37], [2.26, 10.07, 12.21], [1.27, 7.43, 12.66], [5.25, 11.43, 13.02], [4.63, 8.63, 13.39], [2.51, 12.89, 13.99], [0.04, 13.08, 13.98], [0.87, 10.68, 14.76], [3.38, 10.52, 14.55], [0.05, 8.36, 14.54], [2.41, 8.2, 15.23], [4.66, 12.29, 15.79], [5.15, 9.41, 16.11], [1.01, 13.28, 16.41], [2.46, 10.9, 17.31], [6.62, 11.17, 17.16], [0.8, 8.76, 17.57], [3.29, 8.56, 17.68], [3.27, 13.13, 17.68], [6.17, 12.83, 19.01], [4.88, 10.34, 18.93], [5.31, 7.67, 18.89], [0.2, 2.08, 30.82], [0.18, 3.79, 30.57], [2.15, 2.8, 29.95], [4.24, 1.74, 29.71], [4.28, 3.42, 29.23], [6.29, 2.4, 28.58], [1.65, 1.35, 28.14], [1.65, 3.05, 27.67], [3.69, 2.02, 27.22], [0.36, 3.71, 26.72], [0.38, 5.4, 26.26], [1.09, 1.64, 25.8], [3.12, 0.6, 25.32], [3.16, 2.3, 24.85], [6.54, 4.0, 24.34], [1.86, 2.96, 23.91], [1.88, 4.65, 23.4], [2.58, 0.88, 22.99], [5.95, 2.58, 22.45], [4.63, 1.56, 22.0], [1.3, 3.22, 21.64], [3.33, 2.23, 21.06], [3.29, 3.85, 20.49], [5.39, 2.87, 20.11], [5.57, 12.98, 30.82], [5.55, 1.07, 30.57], [0.81, 0.08, 29.95], [2.9, 12.64, 29.71], [2.94, 0.7, 29.23], [4.94, 13.3, 28.58], [0.31, 12.25, 28.14], [0.31, 0.33, 27.67], [2.35, 12.91, 27.22], [5.73, 0.99, 26.72], [5.75, 2.68, 26.26], [6.46, 12.53, 25.8], [1.78, 11.49, 25.31], [1.81, 13.18, 24.85], [5.19, 1.25, 24.36], [0.51, 0.23, 23.9], [0.54, 1.92, 23.44], [1.24, 11.78, 22.96], [4.61, 13.48, 22.45], [3.27, 12.44, 21.98], [6.67, 0.53, 21.6], [1.96, 13.12, 21.01], [2.01, 1.2, 20.72], [3.99, 0.21, 20.21], [4.22, 10.25, 30.82], [4.21, 11.96, 30.57], [6.18, 10.97, 29.95], [1.55, 9.92, 29.71], [1.6, 11.59, 29.23], [3.6, 10.57, 28.58], [5.67, 9.52, 28.14], [5.68, 11.22, 27.67], [1.01, 10.19, 27.22], [4.38, 11.88, 26.72], [4.41, 13.57, 26.26], [5.12, 9.81, 25.8], [0.44, 8.78, 25.3], [0.46, 10.46, 24.83], [3.86, 12.14, 24.36], [5.88, 11.12, 23.88], [5.91, 12.82, 23.42], [6.6, 9.06, 22.93], [3.27, 10.75, 22.42], [1.92, 9.74, 21.95], [5.32, 11.43, 21.55], [0.62, 10.43, 20.93], [0.65, 12.1, 20.54], [2.66, 11.09, 20.1], [2.88, 7.53, 30.82], [2.86, 9.24, 30.57], [4.84, 8.25, 29.95], [0.21, 7.19, 29.71], [0.25, 8.87, 29.23], [2.26, 7.85, 28.58], [4.33, 6.8, 28.14], [4.34, 8.5, 27.67], [6.38, 7.46, 27.22], [3.04, 9.16, 26.72], [3.07, 10.85, 26.26], [3.78, 7.08, 25.8], [5.81, 6.05, 25.3], [5.83, 7.74, 24.82], [2.5, 9.42, 24.34], [4.54, 8.4, 23.87], [4.56, 10.08, 23.39], [5.26, 6.33, 22.91], [1.92, 8.03, 22.42], [0.59, 7.0, 21.94], [3.97, 8.7, 21.54], [5.98, 7.68, 21.0], [6.01, 9.41, 20.51], [1.31, 8.37, 20.17], [1.54, 4.8, 30.82], [1.52, 6.51, 30.57], [3.49, 5.52, 29.95], [5.58, 4.47, 29.71], [5.62, 6.15, 29.23], [0.92, 5.13, 28.58], [2.99, 4.08, 28.14], [3.0, 5.78, 27.67], [5.04, 4.74, 27.22], [1.7, 6.43, 26.72], [1.73, 8.12, 26.26], [2.43, 4.36, 25.8], [4.47, 3.33, 25.31], [4.49, 5.03, 24.83], [1.17, 6.71, 24.35], [3.2, 5.68, 23.88], [3.22, 7.36, 23.37], [3.92, 3.61, 22.96], [0.57, 5.3, 22.41], [5.94, 4.27, 21.95], [2.63, 5.96, 21.52], [4.6, 4.91, 20.88], [4.62, 6.58, 20.57], [-0.01, 5.54, 20.14]], "largest_force_eV_per_A": 0.07}, "notes_on_the_results": {"warnings": ["In the joined cell, through much of the slab of Pt₂Ge, some distances between neighbours have changed by about 0.6 Å beyond any strain, so it may no longer have the structure that is named."]}, "run_times": ["structure search with the learned potential PET-MAD and D3 (192 atoms): 1,042 s on 16 vCPUs (AMD EPYC).", "r²SCAN+rVV10 relaxation of a slab in our DFT code, 7 runs (72 to 192 atoms): 145 to 709 s each on 16 vCPUs (AMD EPYC, Intel Xeon).", "r²SCAN+rVV10 single point of a slab in our DFT code, 3 runs (192 atoms): 348 to 399 s each on 60 vCPUs (AMD EPYC, Intel Xeon).", "r²SCAN+rVV10 single point of a slab in our DFT code, 4 runs (72 to 120 atoms): 91 to 273 s each on 16 vCPUs (AMD EPYC, Intel Xeon)."]}